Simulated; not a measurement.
{"formula": "Nb2AsP", "space_group": "Imm2", "property": "optical response and colour of a metal", "method": {"name": "r²SCAN", "program": "dft", "known_error": "In our tests on 21 metals, its reflectance near 633 nm missed the measured one by 4 percentage points in the median, but by 19 to 28 in copper, TiN and AuAl₂, and in an earlier test by 38 in VN."}, "notes": ["The spectrum is that of independent particles, without local fields or spin–orbit coupling. The free electrons' damping isn't calculated, but taken as 0.1 eV. The transitions between bands are smeared by 0.1 eV, and their lifetimes, which would smooth peaks and dips, are left out.", "A reflectance is a flat surface's at normal incidence, and the colour is that of its mirror reflection in daylight. They and ε are means over polarisations. The film is free-standing and has that mean ε, and the sunlight is AM1.5G. The sphere is far smaller than the wavelength, and a value for a range is a mean over photon energy.", "The lowest plasmon is taken as the first energy at which ε₁ rises through zero with an ε₂ under 2, or under 5 if that zero is sharp. The strongest peak of energy loss can lie far higher. Over 8 eV ε₁ often grazes zero, so the plasmon can be many eV wide, and another zero could have counted. Its energy hasn't been tested against measurement."], "values": {"unscreened_plasma_energy_of_free_electrons_eV": 1.68, "least_unscreened_plasma_energy_over_polarisations_eV": 0.95, "polarisation_of_plasmon_and_onset": "along b", "lowest_plasmon_eV": 20.72, "interband_onset_eV": null, "reflectance_percent": {"450 nm": 46, "550 nm": 49, "633 nm": 51, "650 nm": 51}, "permittivity_at_633_nm": {"ε1": 10, "ε2": 23}, "interband_ε2": {"0.5 eV": 36, "0.75 eV": 33, "1 eV": 29, "1.25 eV": 21, "1.5 eV": 22, "2 eV": 23, "3 eV": 16, "5 eV": 14}, "colour_CIELAB": {"L*": 75, "a*": 1, "b*": 3, "C*": 4}, "sunlight_absorbed_by_an_opaque_piece_percent": 49, "daylight_through_a_10_nm_film_percent": 22, "width_of_hyperbolic_range_eV": 0.0, "absorption_of_a_small_sphere_in_water_um2_per_um3": {"400 to 700 nm": 11, "700 to 1350 nm": 3.9}, "mean_interband_ε2_from_800_to_2500_nm": 28}, "structure": {"cell": {"a": 3.38, "b": 3.417, "c": 11.616}, "sites": [["Nb", "2a", 0, 0, 0], ["Nb", "2b", 0, 0.5, 0.2415], ["As", "2a", 0, 0, 0.4128], ["P", "2b", 0, 0.5, 0.6631]], "relaxed_in": "r²SCAN", "starting_structure": "a calculated one from the Open Quantum Materials Database"}, "ground_state": {"method": "r²SCAN", "program": "dft", "energy_above_hull_meV_per_atom": 8, "magnetic_order": "none"}, "notes_on_the_results": {"notes": ["The free electrons' plasma energy is 1.68 eV (1.8 along a, 2.0 along b and 0.9 along c). The plasmon is given for light polarised along b, where the crystal conducts best. That polarisation's ε₁ first rises through zero at 0.23 eV, but with an ε₂ of 86 that is too damped to count as a plasmon. The lowest zero that is sharp, or has little loss, is the plasmon at 20.72 eV.", "For light polarised along b, the ε₂ of the transitions between bands is already over 1 at 0.3 eV, the lowest energy that is looked at, so no onset is given. A clear window, in which it stays under 1 just above the plasmon, is looked for only where the plasmon lies under 5 eV.", "At 633 nm, depending on the polarisation, it reflects 50% along a, 52% along b and 52% along c, a contrast of 3 points by the unrounded values.", "The absorption of a small sphere of it in water has no strong, clear peak between 0.5 and 5 eV, but rises to 32 μm² per μm³ by 5 eV. The sphere's plasmon needs ε₁ near −3.5 and a small ε₂.", "From 5.40 eV to 5.84 eV, ε₁ is negative for one polarisation and positive for another, and that is the widest of several such stretches. But to count as hyperbolic it has to be larger in size than ε₂ in both, and no such range is 0.05 eV wide. Within that stretch it comes nearest at 5.56 eV, where ε is −0.74 + 13i along a, −0.18 + 13i along b and 2.0 + 14i along c."]}, "run_times": {"this_property": ["r²SCAN single point with independent-particle optics (4 atoms, 972 k-points, 486-point k-mesh for the optics, 55 bands, k·p interpolation between the k-points): 33 s on 4 vCPUs (AMD EPYC)."]}}